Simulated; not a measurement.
{"formula": "VPd4Pt3", "space_group": "Immm", "property": "magnetocrystalline anisotropy and orbital moments", "method": {"name": "r²SCAN with spin–orbit coupling, in the projected form, by second variation, summed by tetrahedra", "program": "dft", "known_error": "On 20 ferromagnetic metals in our tests, given their measured structures and orders, it had the measured easy direction for 16 and the anisotropy constant within a factor of two for 10, but another order can reverse its sign. r²SCAN has no unique form for spins that can tilt. On 60 random magnets with small cells, in the DFT code but with smearing, older PAW data and coarser k-meshes, the spin–orbit part in its multicollinear form, which we trust less, differed from the projected form's by a median of 21%, and had the other sign for 6. In the projected form, second variation came within 10% of self-consistent runs for 56 of the 58 of those that had both."}, "notes": ["With so heavy an element, second variation can be a third off a self-consistent result.", "The anisotropy is for 0 K, and includes the dipolar energy. We haven't tested the orbital moments against measurements.", "An element's sites are numbered as they come in the structure.", "The remaining notes are on the crystal's structure and ground state.", "r²SCAN can give a metal moments that are too large, or that the real one lacks, and can choose the wrong order."], "values": {"anisotropy_constant_MJ_per_m3": 0.18, "anisotropy_energy_meV_per_magnetic_atom": 0.13, "easy_axis": "[−0.35 1 0]", "hard_axis": "[310]", "direction_is_clear_of_the_k_point_error": true, "orbital_moments_μB": {"spins along [−0.35 1 0]": {"V": 0.039, "Pd1": 0.005}, "spins along c": {"V": 0.044, "Pd1": 0.004}}}, "structure": {"cell": {"a": 3.88, "b": 3.917, "c": 15.596}, "sites": [["V", "2a", 0, 0, 0], ["Pd", "4i", 0, 0, 0.2522], ["Pd", "4j", 0.5, 0, 0.1217], ["Pt", "2c", 0.5, 0.5, 0], ["Pt", "4j", 0.5, 0, 0.3803]], "relaxed_in": "r²SCAN", "starting_structure": "a calculated one from the Alexandria database"}, "ground_state": {"method": "r²SCAN", "program": "dft", "energy_above_hull_meV_per_atom": 0, "magnetic_order": "antiferromagnetic"}, "notes_on_the_results": {"notes": ["In the calculated order, spins are opposed in all of the V–V pairs at 3.88 Å and in all at 3.92 Å. The real crystal's pattern can be another.", "Spin–orbit coupling is added to the collinear state by second variation. In r²SCAN the spin moments within atomic spheres are V ±1.34, Pd1 ±0.04 μB.", "The easiest direction is [−0.35 1 0]. Spins along c cost 0.134 meV per magnetic atom more, and along [310], the hardest, 0.634. The barrier between the first two is K = 0.182 MJ/m³, to within about 0.049 from the k-points and how they are summed. The order has less symmetry than the crystal, and this is for the domain whose spins are reversed by the shortest step along [1 −1 1] and kept by that along [111].", "In meV per magnetic atom, the energy along c less that along [−0.35 1 0] is made of +0.149 from spin–orbit coupling in second variation with smearing, −0.011 from removing the smearing and −0.004 from the dipolar fields between the atoms (without a sample's shape). Half the change in each element's spin–orbit energy is V −0.004, Pd +0.169, Pt +0.038. That splits what two elements cause together equally between them, and would add up to the first part if second order were exact. Here the shares add up to +0.202, which is far from it, so they are at best a rough guide to which element causes the anisotropy.", "Orbital moments are means over a site's atoms, projected on orthogonalised (Löwdin) atomic orbitals, in second variation, and positive where parallel to the atom's spin.", "The dipolar part is summed over the spin density of the run without spin–orbit coupling. It leaves out each atom's field on itself, taking an atom to be all the points that lie nearest to it.", "In its projected form, r²SCAN sees the spin density only along the direction that is being tested, so a tilt of the spins away from that direction has no exchange field.", "The finest k-mesh has 5,184 points. The directions' energies are summed on it by tetrahedra, which have no smearing but converge more slowly with the k-mesh. The density, the spin and orbital moments and the elements' shares have a Gaussian smearing of 0.1 eV. The PAW data and the cutoff, of 627 eV, are the defaults of the DFT code."]}, "run_times": {"this_property": ["r²SCAN single point (16 atoms, 192 k-points, spin-polarised): 52 s on 16 vCPUs (Intel Xeon).", "NumPy and SciPy, dipolar sum over the spin density: 4 s on 16 vCPUs (Intel Xeon).", "r²SCAN single point with force-theorem magnetic anisotropy, continued from the converged state, 2 runs (16 atoms, 192 k-points, spin-polarised): 8.0 min (1,536-point k-mesh for the non-self-consistent bands) and 21 min (5,184-point k-mesh for the non-self-consistent bands) on 16 vCPUs (Intel Xeon).", "Together these used 7.9 vCPU-hours."]}}